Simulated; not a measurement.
{"formula": "Ca6Rh2Ag", "space_group": "Immm", "property": "electric field gradients and quadrupole couplings", "method": {"name": "r²SCAN", "program": "dft", "known_error": "These runs use the DFT code's usual PAW data, as the ground state did."}, "notes": ["The gradients are for atoms at rest. Vzz is the tensor's principal value of largest size. A coupling is the size of eQVzz/h, for the isotope's tabulated quadrupole moment Q (Stone, IAEA, INDC(NDS)-0833, 2021). A site's number counts its element's sites in the structure's order.", "The gradients are those of the magnetic state, whose order, uneven filling of the orbitals or slight distortion can give a site a gradient or an asymmetry that the structure's symmetry forbids. Where it makes a site's atoms differ, the largest is given. An NQR line leaves out the hyperfine field of that order, which would split it."], "caution": "The crystal's structure or ground state is in some doubt; see the notes after the results.", "structure": {"cell": {"a": 9.606, "b": 9.665, "c": 10.794}, "sites": [["Ca", "8l", 0, 0.301, 0.2424], ["Ca", "8m", 0.1755, 0, 0.1602], ["Ca", "8n", 0.2881, 0.3226, 0], ["Rh", "4g", 0, 0.1918, 0], ["Rh", "4i", 0, 0, 0.3759], ["Ag", "2b", 0, 0.5, 0.5], ["Ag", "2d", 0.5, 0, 0.5]], "relaxed_in": "r²SCAN", "starting_structure": "a calculated one from the Alexandria database"}, "values": {"sites": {"Ca1": {"Vzz_1e21_V_per_m2": 2.55, "asymmetry": 0.43, "Vzz_axis": "along a", "isotope": "43Ca", "quadrupole_coupling_size_MHz": 2.52, "highest_NQR_line_MHz": 0.529}, "Ca2": {"Vzz_1e21_V_per_m2": 1.28, "asymmetry": 0.61, "Vzz_axis": "along b", "isotope": "43Ca", "quadrupole_coupling_size_MHz": 1.26, "highest_NQR_line_MHz": 0.26}, "Ca3": {"Vzz_1e21_V_per_m2": -3.78, "asymmetry": 0.12, "Vzz_axis": "towards a neighbouring Rh", "isotope": "43Ca", "quadrupole_coupling_size_MHz": 3.73, "highest_NQR_line_MHz": 0.798}, "Rh1": {"Vzz_1e21_V_per_m2": -7.9, "asymmetry": 0.49}, "Rh2": {"Vzz_1e21_V_per_m2": -3.19, "asymmetry": 0.37}, "Ag1": {"Vzz_1e21_V_per_m2": -1.84, "asymmetry": 0.46}, "Ag2": {"Vzz_1e21_V_per_m2": -14.8, "asymmetry": 0.13}}}, "ground_state": {"method": "r²SCAN", "program": "dft", "energy_above_hull_meV_per_atom": 24, "magnetic_order": "ferromagnetic"}, "notes_on_the_results": {"notes": ["At Rh1, Rh2, Ag1 and Ag2, a coarser mesh of k-points may change the gradient by up to a quarter, or by 0.04 × 10²¹ V/m² where it is small.", "The remaining notes are on the crystal's structure and ground state.", "DFT often gives a metal weak moments that the real one lacks, so this one's may not be real."]}, "run_times": {"this_property": ["r²SCAN single point with electric field gradients (18 atoms, 384 k-points, spin-polarised): 2.3 min on 16 vCPUs (Intel Xeon).", "r²SCAN single point with electric field gradients on a coarser k-mesh as a check (18 atoms, 192 k-points, spin-polarised): 5.6 min on 16 vCPUs (Intel Xeon).", "Together these used 2.1 vCPU-hours."]}}